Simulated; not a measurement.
{"formula": "Ba3In3Ga8", "space_group": "Immm", "property": "relaxed structure and formation energy", "method": {"name": "r²SCAN", "program": "dft", "known_error": "On alloys and other crystals with few anions or none in our tests, it missed measured formation enthalpies by 0.05 eV per atom and volumes by 1.5% on average. Its competing phases and elements may have used any of our builds. Put on one zero, their energies agreed within 0.13 meV per atom in nine of ten, but about one magnetic run in fifty ended in another state."}, "notes": ["A learned potential took the relaxation's first steps, and DFT finished it. No distortion of lower symmetry was looked for, except any that an order of spins or orbitals brings, so the crystal may be unstable against one.", "The hull is built from a list of measured and predicted phases of these elements, in the same method. Most of those were relaxed by a learned potential and then loosely by DFT, which in a few left the potential's cell as it was.", "The states at the Fermi level are averaged over about 0.1 eV.", "A label such as Ba1 counts that element's sites, in the structure's order.", "The formation energy is relative to bcc Ba, tetragonal In and α-Ga.", "Our list of phases has no other structure of this formula, so none was compared."], "structure": {"cell": {"a": 4.639, "b": 10.348, "c": 14.483}, "sites": [["Ba", "2a", 0, 0, 0], ["Ba", "4i", 0, 0, 0.3123], ["In", "2d", 0.5, 0, 0.5], ["In", "4h", 0, 0.2158, 0.5], ["Ga", "8l", 0, 0.2638, 0.1623], ["Ga", "8l", 0, 0.3702, 0.3353]], "relaxed_in": "r²SCAN", "before_relaxation": {"source": "a calculated one from the Alexandria database", "space_group": "Immm", "cell": {"a": 4.629, "b": 10.689, "c": 14.507}, "sites": [["Ba", "2a", 0, 0, 0], ["Ba", "4i", 0, 0, 0.3135], ["In", "2d", 0.5, 0, 0.5], ["In", "4h", 0, 0.2206, 0.5], ["Ga", "8l", 0, 0.2644, 0.1603], ["Ga", "8l", 0, 0.3718, 0.3344]]}}, "values": {"formation_energy_eV_per_atom": -0.43, "energy_above_hull_meV_per_atom": 95, "cohesive_energy_eV_per_atom": 3.0, "band_gap_eV": 0.0, "states_at_fermi_level_per_eV_per_atom": 0.35, "unenhanced_sommerfeld_coefficient_mJ_per_K2_per_mol_of_atoms": 0.83, "density_g_per_cm3": 6.28, "volume_Å3_per_atom": 24.83, "magnetic_order": "none", "dimensions_of_bonding": 3, "is_polar": false, "nearest_neighbours_Å": {"Ga–Ga": 2.69, "In–Ga": 2.87, "In–In": 3.22, "Ba–Ga": 3.39}, "neighbours": {"Ba1": "12 Ga (8 at 3.59 and 4 at 3.60 Å) and 4 In at 3.74 Å", "Ba2": "10 Ga (4 at 3.39, 4 at 3.43 and 2 at 3.49 Å) and 4 In (2 at 3.52 and 2 at 3.57 Å)", "In1": "4 In at 3.22 Å, 4 Ga at 3.39 Å and 4 Ba at 3.57 Å [cuboctahedron]", "In2": "6 Ga (2 at 2.87 and 4 at 3.31 Å, the nearest two 112° apart), 2 In at 3.22 Å and 4 Ba (2 at 3.52 and 2 at 3.74 Å) [distorted cuboctahedron]", "Ga1": "3 Ga (2 at 2.70 and 1 at 2.74 Å), 3 In (2 at 3.31 and 1 at 3.39 Å) and 4 Ba (2 at 3.39, 1 at 3.49 and 1 at 3.60 Å) [2 more Ga at 3.45 Å]", "Ga2": "4 Ga (1 at 2.69, 2 at 2.70 and 1 at 2.74 Å), 1 In at 2.87 Å and 4 Ba (2 at 3.43 and 2 at 3.59 Å)"}, "lowest_mixture_of_other_formulas": [{"formula": "BaGa4", "space_group": "I4/mmm", "share_of_atoms": 0.714, "formation_energy_eV_per_atom": -0.509, "structure_is_from": "the Materials Project"}, {"formula": "BaIn4", "space_group": "I4/mmm", "share_of_atoms": 0.179, "formation_energy_eV_per_atom": -0.513, "structure_is_from": "the Materials Project"}, {"formula": "BaIn2", "space_group": "Imma", "share_of_atoms": 0.107, "formation_energy_eV_per_atom": -0.655, "structure_is_from": "the Materials Project"}], "energy_above_that_mixture_meV_per_atom": 95}, "notes_on_the_results": {"notes": ["No moments survive from a start with parallel spins."]}, "run_times": {"relaxation_and_ground_state": ["The learned potential PET-MAD, first guess at the structure, which DFT may not use (14 atoms): 11 s on 4 vCPUs (Intel Xeon).", "r²SCAN single point, 2 runs (14 atoms): 14 s (96 k-points, light settings) and 18 s (45 k-points, spin-polarised) on 4 vCPUs (AMD EPYC).", "r²SCAN single point, 2 runs (14 atoms): 8 s (96 k-points, spin-polarised, light settings) and 13 s (288 k-points) on 16 vCPUs.", "r²SCAN relaxation (14 atoms, 135 k-points, 5 steps): 14 s on 16 vCPUs (AMD EPYC).", "r²SCAN single point with band energies (14 atoms, 135 k-points, bands at 148 k-points): 20 s on 16 vCPUs (AMD EPYC).", "Together these used 18 vCPU-minutes."]}}